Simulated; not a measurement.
{"formula": "YTaO4", "space_group": "P2/c", "property": "relaxed structure and ground state", "method": {"name": "r²SCAN+D3", "program": "dft", "in_general": "The crystal is relaxed with density functional theory in a plane-wave PAW code, using r²SCAN+D3, with spin. That is r²SCAN, a meta-GGA functional, with the D3(BJ) correction for dispersion forces. DFT starts from a learned potential's guess (PET-MAD or PET-OMat) where that lies near the starting structure, and from the starting structure too where the guess goes far. A few collinear magnetic orders are tried wherever a moment survives, and the relaxation keeps the starting symmetry unless such an order lowers it. All this is at 0 K, for perfectly ordered crystals, without zero-point energy, spin–orbit coupling or a Hubbard U. D3 adds an attraction between pairs of atoms, whose strength goes by their elements and their numbers of neighbours. It is used with Becke–Johnson damping and without its three-body term. D4 has one, but its pair terms differ too, since they depend on charges and have other fitted numbers. In the binding between layers, chains or molecules, that difference outweighed the triples in about half of 38 crystals that we compared. For some elements the pairs' strength can change abruptly with the number of neighbours, which put steps of up to 75 meV per atom in the energies of their measured crystals as we scaled the cells. Such steps turned up with Cr, Mn, Fe, Co, Ni, Ge, Mo, Tc, Ru, Pd, In, Sn, W, Re, Tl and Pb, though seldom with some of them."}, "values": {"volume_Å3_per_atom": 12.15, "density_g_per_cm3": 7.6, "formation_energy_eV_per_atom": -3.593, "band_gap_eV": 4.59, "least_direct_gap_eV": 4.99, "magnetic_order": "none"}, "structure": {"cell": {"a": 5.105, "b": 5.43, "c": 5.294, "beta": 96.45}, "sites": [["Y", "2e", 0, 0.2348, 0.25], ["Ta", "2f", 0.5, 0.696, 0.25], ["O", "4g", 0.2517, 0.0818, 0.5984], ["O", "4g", 0.2674, 0.438, 0.9906]], "relaxed_in": "r²SCAN+D3", "starting_structure": "a measured one from the Crystallography Open Database", "before_relaxation": {"space_group": "P2/c", "cell": {"a": 5.111, "b": 5.451, "c": 5.298, "beta": 96.45}, "sites": [["Y", "2e", 0, 0.2342, 0.25], ["Ta", "2f", 0.5, 0.6944, 0.25], ["O", "4g", 0.252, 0.084, 0.602], ["O", "4g", 0.268, 0.434, 0.989]]}}, "measured": ["Measured at an unlisted temperature: a = 5.111 Å, b = 5.451 Å, c = 5.298 Å and β = 96.45° (Brixner and Chen, Journal of the Electrochemical Society 130, 2435, 1983; COD 1535553). The relaxed volume is 0.6% smaller. In the measured cell, the relaxed fractional coordinates put every atom within 0.03 Å of its measured place."], "notes_on_the_results": {"notes": ["Relaxed YTaO₄: space group P2/c, 12 atoms in the primitive cell, 12.15 Å³ per atom, 7.60 g/cm³", "Neighbours: Y has 8 O at 2.28 to 2.50 Å. Ta has 6 O (2 at 1.87, 2 at 1.98 and 2 at 2.21 Å). O1 has 1 Ta at 1.87 Å and 2 Y at 2.28 and 2.34 Å. O2 has 2 Ta at 1.98 and 2.21 Å and 2 Y at 2.32 and 2.50 Å. The shortest Ta–Ta distance is 3.40 Å, Y–Ta 3.48 Å and Y–Y 3.68 Å.", "Formation energy: −3.593 eV per atom, from hcp Y (space group P6_3/mmc, ferromagnetic in r²SCAN+D3, unlike the real metal; the moments lower it by about 40 meV per atom), bcc Ta (space group Im-3m) and O₂ molecules.", "Magnetism: no moments survive from a start with parallel spins.", "Band gap (r²SCAN+D3): 4.59 eV, indirect, from Γ to a point near k = (0.34, 0.5, 0.35). The least direct gap is 4.99 eV, at a point near k = (0.26, 0.3, 0.28). Here k is in the reciprocal axes of the conventional cell."]}, "run_times": {"this_calculation": ["r²SCAN+D3 single point, 2 runs (12 atoms): 15 s (280 k-points) and 27 s (72 k-points, spin-polarised) on 4 vCPUs.", "r²SCAN+D3 relaxation (12 atoms, 72 k-points, 6 steps): 11 s on 4 vCPUs (AMD EPYC).", "r²SCAN+D3 single point with band energies (12 atoms, 72 k-points, bands at 148 k-points): 9 s on 16 vCPUs (AMD EPYC).", "r²SCAN+D3 single point with band energies, 2 runs (12 atoms, 72 k-points): 7 s (bands at 44 k-points) and 7 s (bands at 39 k-points) on 4 vCPUs (AMD EPYC).", "s-dftd3, D3 dispersion energies at several volumes (12 atoms): 1 s on 4 vCPUs (Intel Xeon).", "Together these used 6.9 vCPU-minutes."]}}